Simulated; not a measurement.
{"formula": "C3H7Br2NO2Pb", "space_group": "P2_1/c", "property": "orbital make-up of the electronic states", "method": {"name": "r²SCAN+rVV10, with Löwdin's projections of the states", "program": "our DFT code", "known_error": "In our tests on 61 crystals, our DFT code and VASP agreed within 0.05 eV on a centre and 1 point on a share nine times in ten, but another choice of orbitals often changes a share by 10 to 60% of itself, and typically moves a centre by 0.1 eV, or by 0.3 for an early metal's d and 0.7 for a metal's p."}, "notes": ["Our DFT code projects the states on free atoms' orbitals, made orthogonal by Löwdin's method, and our own script averages over energy, so counts and shares are approximate.", "A shell's centre is the mean energy of the middle 80% of its filled states, over all its element's atoms, and its marks are the means around their 10% and 90% points. Its count includes its share of the bonds, so a formally empty shell has one too.", "What a shell has below the lowest energy that is counted, as in the 2s bands of N, O and F, is left out, so its count can be short.", "Energies are from the valence-band top, and states are counted down to −12 eV, or −17 for Pb 6s. A shell may have gaps between its marks, so its centre is a mean and needn't be a level. Weight in a distant band can pull a mark far out, and the centre too.", "The shares of the highest filled and the lowest empty state are means over any states that are degenerate with them. Those within 0.3 eV can differ, since a flatter band nearby can outweigh that state.", "The rest of the states lies in shells that aren't named, such as most elements' outer s, or in no orbital, as between the atoms.", "These states are calculated without spin–orbit coupling, which would split Br 4p and Pb 6p.", "The remaining notes are on the crystal's structure and ground state.", "The gap in r²SCAN+rVV10 is typically 20 to 30% too narrow, by our tests.", "With spin–orbit coupling a gap in r²SCAN+rVV10 is usually too narrow, so it needn't be nearer the real one than the gap without."], "structure": {"cell": {"a": 5.984, "b": 16.506, "c": 8.263, "beta": 100.39}, "sites": [["N", "4e", 0.1278, 0.1001, 0.3018], ["H", "4e", 0.0098, 0.7027, 0.1056], ["H", "4e", 0.0842, 0.0531, 0.2202], ["H", "4e", 0.1368, 0.5818, 0.9639], ["H", "4e", 0.1613, 0.6678, 0.2969], ["H", "4e", 0.2099, 0.076, 0.4136], ["H", "4e", 0.2386, 0.1369, 0.2532], ["H", "4e", 0.3632, 0.642, 0.0606], ["Pb", "4e", 0.4614, 0.1166, 0.8798], ["C", "4e", 0.0746, 0.649, 0.1755], ["C", "4e", 0.2283, 0.601, 0.084], ["C", "4e", 0.3394, 0.529, 0.1788], ["O", "4e", 0.335, 0.0394, 0.6093], ["O", "4e", 0.4346, 0.5383, 0.3275], ["Br", "4e", 0.0429, 0.5981, 0.6255], ["Br", "4e", 0.3917, 0.2477, 0.6317]], "relaxed_in": "r²SCAN+rVV10", "starting_structure": "a measured one from the Crystallography Open Database"}, "values": {"filled_shells": {"N 2p": {"electrons_per_atom": 3.8, "centre_eV": -8.32, "lower_mark_eV": -9.7, "upper_mark_eV": -5.2}, "H 1s": {"electrons_per_atom": 0.6, "centre_eV": -6.49, "lower_mark_eV": -9.7, "upper_mark_eV": -3.9}, "Pb 6s": {"electrons_per_atom": 2.0, "centre_eV": -6.3, "lower_mark_eV": -8.6, "upper_mark_eV": -0.9}, "Pb 6p": {"electrons_per_atom": 1.0, "centre_eV": -2.94, "lower_mark_eV": -6.4, "upper_mark_eV": -1.5}, "C 2p": {"electrons_per_atom": 2.5, "centre_eV": -5.9, "lower_mark_eV": -8.8, "upper_mark_eV": -3.5}, "O 2p": {"electrons_per_atom": 4.7, "centre_eV": -4.05, "lower_mark_eV": -8.0, "upper_mark_eV": -1.6}, "Br 4p": {"electrons_per_atom": 5.5, "centre_eV": -1.68, "lower_mark_eV": -3.1, "upper_mark_eV": -1.0}}, "shares_within_0.3_eV_of_the_valence_band_top_percent": {"Br 4p": 58, "Pb 6s": 24, "O 2p": 11, "Pb 6p": 3, "C 2p": 1, "the rest": 2}, "shares_within_0.3_eV_of_the_conduction_band_bottom_percent": {"Pb 6p": 72, "C 2p": 10, "Br 4p": 4, "O 2p": 2, "H 1s": 1, "the rest": 10}, "shares_of_the_highest_filled_state_percent": {"Br 4p": 59, "Pb 6s": 26, "O 2p": 12, "Pb 6p": 1, "C 2p": 1, "the rest": 1}, "shares_of_the_lowest_empty_state_percent": {"Pb 6p": 74, "C 2p": 11, "O 2p": 2, "Br 4p": 1, "H 1s": 1, "the rest": 11}}, "ground_state": {"method": "r²SCAN+rVV10", "program": "our DFT code", "energy_above_hull_meV_per_atom": 86, "magnetic_order": "none"}, "run_times": {"this_property": ["Our DFT code, r²SCAN+rVV10 single point with density of states (64 atoms, 45 k-points, 280-point k-mesh for the density of states): 2.9 min on 16 vCPUs (AMD EPYC)."]}}